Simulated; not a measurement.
{"formula": "Sc3Co8Cu", "space_group": "R3m", "property": "magnetic ground state among collinear orders", "method": {"name": "r²SCAN", "program": "dft", "known_error": "On metals of V to Ni other than oxides and halides in our tests, it told rightly whether a magnet has a net moment or is an antiferromagnet in 82 of 96, made strong magnets' net moments 14% too large on average, and gave moments to 13 of 22 that have no magnetic order. Its competing phases and elements may have used any of our builds. Put on one zero, their energies agreed within 0.13 meV per atom in nine of ten, but about one magnetic run in fifty ended in another state."}, "notes": ["The moments are spins alone, and a site's is that within a sphere whose radius is about 0.4 of its atom's shortest bond.", "A label such as Sc1 counts that element's sites, in the structure's order.", "Moments that are too large can reverse the polarisation's sign, as they do in iron.", "r²SCAN puts the magnetic metals Cr, Fe and Co too low in energy beside many of their compounds, so one that has been made can seem unstable, most of all where that element is among its competing phases.", "In our tests r²SCAN made most magnetic metals' net moments too large, a few by over half. A weak moment can be several times too large, and even a large one may not be real."], "caution": "Some of these results are doubtful; see the notes after them.", "values": {"magnetic_order": "ferromagnetic", "kind_of_order_is_decided_in_this_method": true, "net_moment_μB_per_formula_unit": 10.43, "magnetisation_T": 0.77, "site_moments_μB": {"Sc1": -0.37, "Sc2": -0.45, "Sc3": -0.38, "Co1": 1.79, "Co2": 1.67, "Co3": 1.71, "Co4": 1.66}, "spin_polarisation_at_fermi_level_percent": -60, "list_of_orders": [{"order": "parallel spins", "energy_meV_per_magnetic_atom": 0}, {"order": "spins opposed in none of the Co1–Co4 pairs at 2.38 Å, none of the Co1–Co3 pairs at 2.40 Å, none of the Co2–Co4 pairs at 2.42 Å and all of the Co2–Co3 pairs at 2.43 Å", "energy_meV_per_magnetic_atom": 53}, {"order": "spins opposed in all of the Co1–Co4 pairs at 2.38 Å, none of the Co1–Co3 pairs at 2.40 Å, none of the Co2–Co4 pairs at 2.42 Å and none of the Co2–Co3 pairs at 2.43 Å", "energy_meV_per_magnetic_atom": 64}]}, "structure": {"cell": {"a": 4.834, "c": 23.534}, "sites": [["Sc", "3a", 0, 0, 0], ["Sc", "3a", 0, 0, 0.1296], ["Sc", "3a", 0, 0, 0.5117], ["Co", "3a", 0, 0, 0.3163], ["Co", "3a", 0, 0, 0.8171], ["Co", "9b", 0.1673, 0.8327, 0.399], ["Co", "9b", 0.165, 0.835, 0.9015], ["Cu", "3a", 0, 0, 0.6325]], "relaxed_in": "r²SCAN", "starting_structure": "a calculated one from the Alexandria database"}, "ground_state": {"method": "r²SCAN", "program": "dft", "energy_above_hull_meV_per_atom": 27}, "notes_on_the_results": {"notes": ["By their coarse meshes of k-points, the list's energies can be several meV off.", "The polarisation is averaged over about 0.1 eV, and is negative since it favours the minority spin.", "The opposed moments on Sc are too small to count in the order's name, and over 0.5 μB they would make it ferrimagnetic.", "This is the lowest state found from 20 collinear starts. The list's distances and energies, per Co, are from rougher runs with fewer k-points, on the structure relaxed from parallel spins. With the two compared states relaxed and with the full k-points, the best other state of short period (spins opposed in none of the Co1–Co4 pairs at 2.38 Å, all of Co1–Co3 at 2.40 Å, none of Co2–Co4 at 2.42 Å and all of Co2–Co3 at 2.43 Å) lies 85 meV per Co higher. An order that turns over less often, as with two layers up and two down, or unevenly, as with one spin in four, lies closer to parallel spins, at +45 meV per Co with the full k-points, but isn't counted as the best other state. At least one more order whose period is longer than the shortest in its direction lies closer too, and isn't counted either. The list leaves out further states, from +67 up."]}}